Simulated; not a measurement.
{"formula": "SrBi3CuS6", "space_group": "Pmc2_1", "property": "piezoelectric response", "method": {"name": "r²SCAN, from the Berry phases and stresses of strained cells, the Born charges and the vibrations at Γ, at 0 K", "program": "dft", "known_error": "In our tests of r²SCAN on three crystals like wurtzite, d₃₃ was 2 to 20% from the measured one, and a soft crystal's coefficients, or those whose electrons' and atoms' parts largely cancel, can be much further off."}, "notes": ["The coefficients are the independent ones of one domain, in Voigt's notation, with x along a and y in the plane of a and b. e is for a held strain, and d for a free crystal. Both change sign in the inverted crystal.", "The remaining notes are on the crystal's structure and ground state.", "The ground state's two gaps alone don't show whether spin–orbit coupling has inverted the bands.", "r²SCAN puts Cu's and Ag's filled d levels too high, so such a compound's gap is typically 0.6 to 1.1 eV too narrow, and can close.", "With spin–orbit coupling a gap in r²SCAN is usually too narrow, unless the bands are inverted, so it needn't be nearer the real one than the gap without."], "caution": "Some of these results are doubtful; see the notes after them.", "structure": {"cell": {"a": 4.016, "b": 11.135, "c": 11.792}, "sites": [["Sr", "2a", 0, 0.2476, 0], ["Bi", "2a", 0, 0.0758, 0.2981], ["Bi", "2b", 0.5, 0.2147, 0.6665], ["Bi", "2b", 0.5, 0.4356, 0.3346], ["Cu", "2a", 0, 0.4626, 0.5873], ["S", "2a", 0, 0.0534, 0.6059], ["S", "2a", 0, 0.3112, 0.4352], ["S", "2a", 0, 0.3741, 0.7634], ["S", "2b", 0.5, 0.1068, 0.8624], ["S", "2b", 0.5, 0.2014, 0.1964], ["S", "2b", 0.5, 0.4474, 0.031]], "relaxed_in": "r²SCAN", "starting_structure": "a guess, made by putting other elements into another crystal's structure, and relaxing or resizing it with learned potentials"}, "values": {"largest_longitudinal_e_C_per_m2": 1.02, "largest_longitudinal_d_pC_per_N": 31.7, "largest_shear_d_pC_per_N": 78.7, "size_of_hydrostatic_d_pC_per_N": 2.6, "largest_longitudinal_g_mV_m_per_N": 43.8, "largest_thickness_coupling_k2_percent": 2.1, "largest_shear_thickness_coupling_k2_percent": null, "largest_clamped_film_e31f_C_per_m2": 1.23, "largest_harvesting_figure_GPa": null, "e_C_per_m2": {"e15": 1.19, "e24": 0.03, "e31": 0.21, "e32": -0.03, "e33": 0.13}, "d_pC_per_N": {"d15": 78.7, "d24": 1.3, "d31": 2.1, "d32": -2.6, "d33": 3.1}, "elastic_constants_GPa": {"C11": 104, "C12": 31.2, "C13": 23.8, "C22": 68.3, "C23": 27.5, "C33": 48.8, "C44": 25.0, "C55": 15.1, "C66": 29.6}}, "ground_state": {"method": "r²SCAN", "program": "dft", "energy_above_hull_meV_per_atom": 2, "magnetic_order": "none"}, "notes_on_the_results": {"notes": ["The longitudinal e is largest in size along (x, y, z) = (0.81, 0.00, 0.59), at +1.02 C/m². Of that, +0.01 comes from the electrons with the atoms held, and +1.01 from the atoms' shifts, to which the vibration at 34 cm⁻¹ (88% Bi, by kinetic energy) gives +1.21.", "A plate's most nearly longitudinal thickness vibration has a coupling k² of up to 2.1%, with the plate's normal along (x, y, z) = (0.56, 0.00, 0.83). Along it, the static permittivity with the cell held is 55.8, and the stiffness against stretching is 57 GPa. A shear thickness vibration's k² is too unsure to count as a result, since a small error in the forces would change it by more than a quarter.", "In a film that its substrate holds in the plane, the transverse coefficient e₃₁,f, which is the charge on its faces for a stretch in the plane, is up to 1.23 C/m² in size, with the film's normal along (x, y, z) = (0.80, 0.00, 0.61). With that normal, e₃₁,f is −1.23 C/m² for a stretch along (x, y, z) = (−0.61, 0.00, 0.80), against −0.53 for one across that. Of the −1.23, −0.02 comes from the electrons with the atoms held, and −1.21 from the atoms' shifts, to which the vibration at 34 cm⁻¹ (88% Bi, by kinetic energy) gives −1.69. Its square over the permittivity is too unsure to count as a result, since a small error in the forces would change that by more than a quarter.", "In size, the largest longitudinal d is 31.7 pC/N, along (x, y, z) = (0.81, 0.00, 0.59). The largest voltage coefficient g of a plate with electrodes on its faces, which is d over the free crystal's permittivity, both along its normal, is 43.8 mV m/N, along (x, y, z) = (0.52, 0.00, 0.85). The largest shear coefficient of any cut is 78.7 pC/N in size, with the field along a, and the shear in a plane that contains the field. The hydrostatic coefficient, which is the polarisation that an equal pressure on all sides gives, is 2.6 pC/N in size. For a field along the polar axis, in whichever sense gives the larger result, the least of the three principal strain coefficients is −2.6 pC/N.", "Those oversensitive figures came out as follows: the shear k² 7.0% and e₃₁,f²/ε 2.0 GPa.", "Spin–orbit coupling more than halves the gap in r²SCAN, so these values, which leave it out, may be far off."]}, "run_times": {"this_property": ["r²SCAN DFPT Γ-point phonons, permittivity and Born charges with their ground state (22 atoms, 60 k-points, 350-point k-mesh for the density and further k-points of its own for the field's response): 4.7 min on 16 vCPUs (AMD EPYC).", "r²SCAN DFPT Γ-point phonons with their ground state (22 atoms, 162 k-points): 7.6 min on 16 vCPUs (Intel Xeon).", "r²SCAN single point with Berry-phase polarisation, 7 runs (22 atoms, 176 k-points): 24 to 59 s each on 16 vCPUs, summing to 3.9 min.", "Together these used 4.3 vCPU-hours."]}}